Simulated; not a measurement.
{"formula": "KNiAsCl6", "space_group": "P312", "property": "relaxed structure and formation energy", "method": {"name": "r²SCAN+U+rVV10 (U = 2.4 eV on Ni)", "program": "dft", "known_error": "On oxides and halides with a U in our tests, it missed measured formation enthalpies by 0.03 eV per atom and volumes by 2% on average. Its competing phases and elements may have used any of our builds. Put on one zero, their energies agreed within 0.13 meV per atom in nine of ten, but about one magnetic run in fifty ended in another state."}, "notes": ["A learned potential took the relaxation's first steps, and DFT finished it. No distortion of lower symmetry was looked for, except any that an order of spins or orbitals brings, so the crystal may be unstable against one.", "The hull is built from a list of measured and predicted phases of these elements, in the same method. Most of those were relaxed by a learned potential and then loosely by DFT, which in a few left the potential's cell as it was.", "The energies of the metals with a U, and of O₂, F₂ and Cl₂, each have a shift that is fitted to measured formation enthalpies.", "The formation energy is relative to bcc K, Ni's fitted energy, grey As and Cl₂'s fitted energy.", "Our list of phases has no other structure of this formula, so none was compared.", "In our tests on five chlorides and bromides, the gap in r²SCAN with a U was up to 1.5 eV too narrow.", "r²SCAN+U+rVV10 can choose the wrong magnetic order, or give one to a crystal that really has none."], "caution": "Some of these results are doubtful; see the notes after them.", "values": {"formation_energy_eV_per_atom": -1.159, "energy_above_hull_meV_per_atom": 57, "band_gap_eV": 2.89, "gap_is_direct": false, "least_direct_gap_eV": 2.93, "density_g_per_cm3": 2.69, "volume_Å3_per_atom": 26.4, "magnetic_order": "ferromagnetic", "kind_of_order_is_decided_in_this_method": false, "net_moment_μB_per_formula_unit": 2.0, "dimensions_of_bonding": 3, "is_polar": false, "nearest_neighbours_Å": {"Ni–Cl": 2.41, "As–Cl": 2.5, "K–Cl": 3.07}, "neighbours": {"K": "6 Cl at 3.07 Å [KCl₆ octahedron, angles 82 to 99°]", "Ni": "6 Cl at 2.41 Å [NiCl₆ octahedron, angles 85 to 96°]", "As": "6 Cl at 2.50 Å [AsCl₆ octahedron, angles 82 to 96°]", "Cl": "1 Ni at 2.41 Å, 1 As at 2.50 Å (Ni–Cl–As 96°) and 1 K at 3.07 Å"}, "lowest_mixture_of_other_formulas": [{"formula": "KNiCl3", "space_group": "Pnma", "share_of_atoms": 0.556, "formation_energy_eV_per_atom": -1.532, "structure_is_by_analogy": true}, {"formula": "AsCl3", "space_group": "P2_12_12_1", "share_of_atoms": 0.444, "formation_energy_eV_per_atom": -0.821, "structure_is_from": "the Materials Project"}], "energy_above_that_mixture_meV_per_atom": 57}, "structure": {"cell": {"a": 6.345, "c": 6.815}, "sites": [["K", "1a", 0, 0, 0], ["Ni", "1d", "1/3", "2/3", 0.5], ["As", "1f", "2/3", "1/3", 0.5], ["Cl", "6l", 0.0106, 0.3722, 0.7058]], "relaxed_in": "r²SCAN+U+rVV10 (U = 2.4 eV on Ni)", "before_relaxation": {"source": "a calculated one from the Alexandria database", "space_group": "P312", "cell": {"a": 6.427, "c": 7.039}, "sites": [["K", "1a", 0, 0, 0], ["Ni", "1d", "1/3", "2/3", 0.5], ["As", "1f", "2/3", "1/3", 0.5], ["Cl", "6l", 0.0128, 0.3768, 0.6988]]}}, "notes_on_the_results": {"notes": ["Another state ties with parallel spins, which are shown by convention.", "The lowest orders that were compared lie within 1 meV per magnetic atom of each other, so in this method the crystal would order only below about 10 K, if at all, unless other pairs of spins couple more strongly.", "Through its 6 Cl, Ni shares edges with 3 As. Through its 6 Cl, As shares edges with 3 Ni. That count leaves out K.", "The KNiCl₃ in the mixture lies 2 meV per atom below a measured form, which is in space group P6_3cm (COD 2106118).", "The magnetic order is undecided, since the lowest states are too close to rank with confidence.", "Occupations of the d shells' natural orbitals, out of 1 for each spin, with U = 2.4 eV on Ni: Ni, majority 1.00 × 5 and minority 1.00 × 3, 0.17 × 2.", "The band gap is indirect, from a point near k = (0.19, 0, 0.5) to a point near k = (0.65, −0.32, 0.34). Both edges of the gap belong to the minority spin. The least direct gap within one spin lies at a point near k = (0.29, 0.05, 0.5). Here k is in the reciprocal axes of the conventional cell."]}, "run_times": {"relaxation_and_ground_state": ["The learned potential PET-OMat, first guess at the structure, which DFT may not use (9 atoms): 10 s on 4 vCPUs (Intel Xeon).", "r²SCAN+U+rVV10 single point, 8 runs: from 5 s (9 atoms, 3×3×3 k-mesh, light settings) to 29 s (9 atoms, 192 k-points, spin-polarised) on 4 vCPUs (Intel Xeon), summing to 2.2 min.", "r²SCAN+U+rVV10 single point, 3 runs (18 atoms, spin-polarised): from 6 s (24 k-points, light settings) to 19 s (96 k-points) on 16 vCPUs, summing to 40 s.", "r²SCAN+U+rVV10 relaxation (9 atoms, 4×4×4 k-mesh, spin-polarised, 6 steps): 15 s on 16 vCPUs (Intel Xeon).", "r²SCAN+U+rVV10 single point with band energies, 2 runs (9 atoms, 192 k-points, spin-polarised): 15 s (bands at 57 k-points) and 16 s (bands at 43 k-points) on 16 vCPUs.", "Together these used 33 vCPU-minutes."]}}